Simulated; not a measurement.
{"formula": "UCoGe", "space_group": "P6_3/mmc", "property": "magnetic ground state among collinear orders", "method": {"name": "r²SCAN", "program": "dft", "known_error": "On compounds of Ce, Yb and the actinides in our tests, it told rightly whether a magnet has a net moment or is an antiferromagnet in 29 of 41, and gave moments to 30 of 43 that have no magnetic order. Its competing phases and elements may have used any of our builds. Put on one zero, their energies agreed within 0.13 meV per atom in nine of ten, but about one magnetic run in fifty ended in another state."}, "notes": ["The moments are spins alone, and a site's is that within a sphere whose radius is about 0.4 of its atom's shortest bond.", "The values with spin–orbit coupling rest on a further run, with no atom moved and the spins started along c. All the others leave it out. A small change in an actinide's spin doesn't show that the coupling matters little.", "The polarisation is averaged over about 0.1 eV.", "Moments that are too large can reverse the polarisation's sign, as they do in iron.", "A real form can lie above another if it is made at high pressure or temperature. DFT can also misrank two forms, as r²SCAN puts rutile above anatase, and hcp Co above bcc.", "r²SCAN puts the magnetic metals Cr, Fe and Co too low in energy beside many of their compounds, so one that has been made can seem unstable, most of all where that element is among its competing phases.", "A partly filled 5f shell has several states in r²SCAN, and a calculation can end in one that is up to 0.1 eV per atom above the lowest, with another gap and another ranking of the magnetic orders. In our tests, r²SCAN's volumes for metals with moments on uranium ran from 4% too small to 7% too large.", "The moments on uranium are the spins alone, without the orbital moment, which opposes the spin and is usually as large or larger. The real moments on uranium, and their order, may be quite different, and in many such metals they vanish.", "In our tests r²SCAN made most magnetic metals' net moments too large, a few by over half. A weak moment can be several times too large, and even a large one may not be real."], "caution": "Some of these results are doubtful; see the notes after them.", "values": {"magnetic_order": "ferrimagnetic", "kind_of_order_is_decided_in_this_method": true, "net_moment_μB_per_formula_unit": 1.01, "magnetisation_T": 0.22, "site_moments_μB": {"U": 2.1, "Co": -1.47, "Ge": -0.1}, "spin_polarisation_at_fermi_level_percent": 90, "with_spin_orbit": {"sizes_of_spin_moments_μB": {"U": 1.95, "Co": 1.42}, "net_spin_moment_μB_per_formula_unit": 0.92}, "without_it_on_the_same_k_points": {"sizes_of_spin_moments_μB": {"U": 2.11, "Co": 1.47}, "net_spin_moment_μB_per_formula_unit": 1.02}, "list_of_orders": [{"order": "the ground state's order (spins opposed in all of the Co–U pairs at 3.00 Å, none of the U–U pairs at 4.22 Å and none of the Co–Co pairs at 4.26 Å)", "energy_meV_per_magnetic_atom": 0}, {"order": "spins opposed in 2/3 of the Co–U pairs at 3.00 Å, 2/3 of the U–U pairs at 4.22 Å and 2/3 of the Co–Co pairs at 4.26 Å (1.2 μB on Co)", "energy_meV_per_magnetic_atom": 40}, {"order": "spins opposed in half of the Co–U pairs at 3.00 Å, 2/3 of the U–U pairs at 4.22 Å and 1/3 of the Co–Co pairs at 4.26 Å (1.0 μB on Co)", "energy_meV_per_magnetic_atom": 80}]}, "measured": ["Measured on UCoGe (orthorhombic TiNiSi type, Pnma): saturation moment per atom 0.016 μB (single crystal, 0 K, magnetization versus temperature).", "Measured on UCoGe (Pnma): saturation moment per atom 0.013 μB (magnetic measurement).", "Measured on UCoGe (orthorhombic TiNiSi type, Pnma): saturation moment per atom 0.01967 μB (single crystal, 0 K, magnetization versus temperature).", "Measured on UCoGe (orthorhombic TiNiSi-type, Pnma): saturation moment per atom 0.02333 μB (2 K, magnetization).", "Measured on UCoGe (Pnma): saturation moment per atom 0.017 μB (ordered moment, per U)."], "structure": {"cell": {"a": 4.222, "c": 6.988}, "sites": [["U", "2a", 0, 0, 0], ["Co", "2c", "1/3", "2/3", 0.25], ["Ge", "2d", "1/3", "2/3", 0.75]], "relaxed_in": "r²SCAN", "starting_structure": "a calculated one from the Materials Project"}, "ground_state": {"method": "r²SCAN", "program": "dft", "energy_above_hull_meV_per_atom": 12}, "notes_on_the_results": {"notes": ["By their coarse meshes of k-points, the list's energies can be several meV off.", "The crystal lies 12 meV per atom above another structure of this formula, one from the Materials Project in space group Pnma.", "Spins are opposed in all of the Co–U pairs at 3.00 Å and in none of the U–U pairs at 3.49 Å.", "This is the lowest state found from nine collinear starts. The list's distances and energies, per U or Co atom, are from rougher runs with fewer k-points, on the structure relaxed from parallel spins. Some spins of a parallel start turned over by themselves, so there is no relaxed parallel state to compare with. The list leaves out further states, from +105 up.", "It isn't a half-metal: the minority spin has a gap of 0.34 eV, but the Fermi level lies 0.09 eV below it. DFT can miss strong correlation in the 5f bands of uranium, so the real states at the Fermi level may be quite different."]}}